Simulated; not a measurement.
{"reaction": "WOCl4(C2H4) → WOCl4 + C2H4", "what": "Loss of C2H4 from tetrachloro(ethylene)oxotungsten as a neutral molecule, in the gas", "ligands": {"C2H4": "ethylene"}, "about": "Each species is calculated as one uncharged molecule in vacuum, in its lowest form found, whatever its form in a real solid, liquid or vapour. Molecules are chosen to fill series, and some have never been made.", "series": ["Loss of L from WOCl4L as a neutral molecule, in the gas"], "method": {"program": "The DFT code, in Gaussian basis sets, with all electrons and scalar relativity (X2C).", "structures": "Shapes, conformers and spins were searched with the learned potential OrbMol-v2. The lowest few of each spin were then relaxed in PBE0-D3(BJ), which also gave the harmonic vibrations. That used x2c-TZVPPall on C and H, and the energies' basis on other atoms.", "energies": "Single points on those structures, each with a search for lower electronic states, in x2c-TZVPPall (quadruple zeta from K on) with added diffuse functions, and with no counterpoise correction. Open shells are unrestricted, and so is a singlet where that lowers it. Each species has the spin that is lowest in ωB97M-V, which is the main method. ωB97M(2) is a double hybrid.", "CCSD(T)": "On restricted Hartree–Fock orbitals, in x2c-TZVPPall, plus MP2's change on going to x2c-QZVPPall with added diffuse functions. Hf to Hg instead have cc-pwCVTZ-PP and cc-pwCVQZ-PP, with core potentials. The valence is correlated, with any shells just under it, and the rest is frozen. It isn't extrapolated to a complete basis.", "thermal_terms": "An ideal gas at 1 bar, of rigid rotors with PBE0-D3(BJ)'s unscaled harmonic vibrations. The entropy of modes under about 100 cm⁻¹ is damped by Grimme's formula. Only one conformer counts, so entropies and free energies of floppy molecules are rough. All the methods share these terms, and the spin–orbit shift.", "charges_and_bond_orders": "Intrinsic charges and spin populations come from the DFT code's own form of intrinsic atomic orbitals, and bond orders are Wiberg–Mayer indices in similar orbitals.", "spin_orbit_coupling": "Its shift is that of self-consistent two-component PBE0, in a triple-zeta basis with spin–orbit core potentials on heavy atoms. A light degenerate radical has its first-order lowering instead, and a free F, Cl or Br atom has its hydride's shift plus that lowering (an atom's from the DFT code's built-in PBE atom)."}, "check_against_measurements": "On 25 measured binding enthalpies of neutral ligands (mostly CO on transition metals, and amines and ethers on group 13), ωB97M-V is off by a mean of 13 kJ/mol (12%), and misses the marks that were set beforehand. Its changes between like molecules are 52% off, and 23 of the 27 clear ones have the right sign. The other methods' mean errors are PBE0-D3(BJ) 14% (a miss), r²SCAN-D4 17% (a miss), ωB97M(2) 27% (a miss), CCSD(T) 9.9% on 18. CCSD(T)'s leaves out 2 cases with a free Cu atom or opposed spins, withheld by a rule made after this check showed that such values can be far off.", "check_of_the_search": "Of 139 random reactions that were searched again, with 2.5 times the effort and other random starts, 0 of 263 species and 2 of 32 saddles came out over 4 kJ/mol lower. The largest fall in a barrier was 41 kJ/mol (13%). The reaction enthalpies moved by a mean of 0.1 kJ/mol (0.04%). That leaves out 1 whose repeat hadn't ended.", "products_less_reactants": {"enthalpy_at_298_K_kJ_per_mol": {"ωB97M-V": 25.9, "PBE0-D3(BJ)": 25.3, "r²SCAN-D4": 22.6, "ωB97M(2)": 27.5, "CCSD(T)": 24.6}, "agreement": "The 5 values agree on its sign. They span 5 kJ/mol, or 19% of ωB97M-V's.", "its_parts_kJ_per_mol": {"ωB97M-V electronic energy": 32.2, "spin–orbit shift": -0.2, "PBE0-D3(BJ) zero-point energy": -5.6, "heating to 298 K": -0.5}, "PBE0-D3(BJ)_entropy_at_298_K_J_per_mol_K": 137, "ωB97M-V_Gibbs_energy_at_1_bar_kJ_per_mol": {"298 K": -15, "500 K": -44, "700 K": -72}, "D3(BJ)_dispersion's_part_of_PBE0's_value_kJ_per_mol": 19.1}, "the_broken_bond_in_PBE0-D3(BJ)": {"ligand": "C2H4", "binds": "not bonded to the centre", "distances_Å": {"W–C": [3.24, 3.243]}, "sum_of_those_bonds'_orders": 0.1, "ligand's_intrinsic_charge_e": 0.03, "ligand's_Bader_charge_e": 0.04, "electronic_energy_to_part_the_unrelaxed_fragments_kJ_per_mol": 38, "their_relaxation_afterwards_kJ_per_mol": {"the rest": -6, "the ligand": 0}}, "ceilings_on_the_rate": {"method": "A rough ceiling, as no path was searched: the equilibrium constant, times the rate at which the two products would rejoin if every collision of hard spheres 5 Å across did so, and at most kT/h. A barrier to rejoining, a change of spin or the need to line up makes the real rate lower, perhaps by powers of ten. It's the forward rate alone, in the high-pressure limit, so a small molecule at a reactor's pressure can be far slower, and a surface far faster. The rates aren't checked against measurements, and an error of 10 kJ/mol changes one 8-fold at 300 °C. The methods share their entropies, whose error can be tenfold too, and isn't in the spread.", "200 °C": "In every method it's at the cap that kT/h sets, 10^13.0 per s, so the energies don't limit it.", "300 °C": "In every method it's at the cap that kT/h sets, 10^13.1 per s, so the energies don't limit it.", "400 °C": "In every method it's at the cap that kT/h sets, 10^13.1 per s, so the energies don't limit it."}, "species": [{"species": "WOCl4(C2H4)", "name": "tetrachloro(ethylene)oxotungsten", "formula": "C2H4Cl4OW", "spin": "singlet", "starts_relaxed": {"by the learned potential": 48, "by DFT, until clearly higher": 3}, "in_PBE0-D3(BJ)": {"bonds_to_the_centre": [{"ligand": "O", "count": 1, "distances_Å": {"W–O": 1.661}, "bond_order": 2.02, "relaxed_force_constant_N_per_m": 1017, "ligand's_intrinsic_charge_e": -0.38}, {"ligand": "Cl", "count": 4, "distances_Å": {"W–Cl": 2.287}, "bond_order": 0.87, "relaxed_force_constant_N_per_m": 230, "ligand's_intrinsic_charge_e": -0.3}, {"ligand": "C2H4", "count": 1, "binds": "not bonded to the centre", "distances_Å": {"W–C": [3.24, 3.243]}, "sum_of_those_bonds'_orders": 0.1, "ligand's_intrinsic_charge_e": 0.03}], "angles_degrees": {"Cl–W–Cl": [88, 155, 161], "Cl–W–O": [99, 103]}, "centre's_charge_e": {"intrinsic": 1.54, "Bader": 2.67}, "dipole_moment_D": 2.03, "highest_filled_level_eV": -8.54, "orbital_gap_eV": 3.84, "zero_point_energy_kJ_per_mol": 163.0, "entropy_at_298_K_J_per_mol_K": 465, "strongest_harmonic_infrared_bands_[cm⁻¹,km/mol]": [[145, 21], [375, 143], [384, 140], [1015, 153], [1088, 112]], "atoms_Å": "W 0.000 0.000 0.000; O 1.111 0.995 -0.731; Cl 0.721 -2.083 -0.611; Cl -1.552 -0.133 -1.684; Cl 1.047 -0.319 2.016; Cl -1.386 1.487 1.048; C -2.502 -1.874 0.852; C -1.742 -1.929 1.940; H -2.396 -2.593 0.049; H -3.270 -1.120 0.734; H -0.986 -2.695 2.066; H -1.860 -1.222 2.752"}}, {"species": "WOCl4", "name": "tetrachlorooxotungsten", "formula": "Cl4OW", "spin": "singlet", "starts_relaxed": {"by the learned potential": 16, "by DFT, until clearly higher": 3}, "in_PBE0-D3(BJ)": {"bonds_to_the_centre": [{"ligand": "O", "count": 1, "distances_Å": {"W–O": 1.662}, "bond_order": 1.98, "relaxed_force_constant_N_per_m": 1019, "ligand's_intrinsic_charge_e": -0.4}, {"ligand": "Cl", "count": 4, "distances_Å": {"W–Cl": 2.281}, "bond_order": 0.89, "relaxed_force_constant_N_per_m": 235, "ligand's_intrinsic_charge_e": -0.28}], "angles_degrees": {"Cl–W–Cl": [87, 152], "Cl–W–O": [104]}, "centre's_charge_e": {"intrinsic": 1.54, "Bader": 2.67}, "dipole_moment_D": 0.58, "highest_filled_level_eV": -8.94, "orbital_gap_eV": 4.01, "zero_point_energy_kJ_per_mol": 23.2, "entropy_at_298_K_J_per_mol_K": 383, "strongest_harmonic_infrared_bands_[cm⁻¹,km/mol]": [[154, 31], [264, 3], [391, 299], [411, 6], [1092, 89]], "atoms_Å": "W 0.000 0.000 0.000; O -0.677 -0.722 1.335; Cl -1.793 0.533 -1.306; Cl 0.365 -1.734 -1.436; Cl 2.242 -0.050 0.422; Cl 0.086 2.213 0.551"}}, {"species": "C2H4", "name": "ethylene", "formula": "C2H4", "smiles": "C=C", "spin": "singlet"}], "notes_on_the_results": {"remarks": ["In the lowest form found, C2H4 is only loosely held, over 1.3 times the sum of the covalent radii from the centre."]}, "run_times": ["search over shapes, conformers and spins, with the learned potential OrbMol-v2, 3 runs (6 to 12 atoms): 14 to 99 s each on 4 vCPUs (AMD EPYC).", "PBE0-D3(BJ) relaxations and vibrations, in the DFT code (12 atoms): 412 s on 8 vCPUs (AMD EPYC).", "single points in four functionals, with PBE0's charges and bond orders, in the DFT code (12 atoms): 184 s on 8 vCPUs (AMD EPYC).", "PBE0-D3(BJ) relaxations and vibrations, in the DFT code, 2 runs (6 atoms): 10 to 598 s each on 4 vCPUs (AMD EPYC).", "single points in four functionals, with PBE0's charges and bond orders, in the DFT code, 2 runs (6 atoms): 17 to 90 s each on 4 vCPUs (AMD EPYC).", "PBE0 single points without and with spin–orbit coupling, in the DFT code (12 atoms): 27 s on 8 vCPUs (AMD EPYC).", "CCSD(T) in a triple-zeta basis, and MP2 in a quadruple-zeta one, in the DFT code, 2 runs (6 to 12 atoms): 43 to 472 s each on 16 vCPUs (AMD EPYC).", "PBE0 single points without and with spin–orbit coupling, in the DFT code, 2 runs (6 atoms): 3 to 12 s each on 4 vCPUs (AMD EPYC).", "CCSD(T) in a triple-zeta basis, and MP2 in a quadruple-zeta one, in the DFT code (6 atoms): 5 s on 4 vCPUs (AMD EPYC).", "PBE0-D3(BJ) single points of the two unrelaxed fragments, in the DFT code (6 atoms): 24 s on 4 vCPUs (AMD EPYC)."]}